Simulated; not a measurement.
{"formula": "Sr2TiO4", "space_group": "I4/mmm", "property": "the electronic and static permittivities, Born charges and optical vibrations at Γ", "method": {"name": "the dielectric response, starting from the crystal as relaxed in LDA", "program": "our DFT code", "run_in": "LDA", "as_run": ["Our DFT code calculated the response to a field and the vibrations at Γ by perturbation theory in LDA, for the relaxed crystal."], "by_quantity": ["birefringence: LDA, of the electrons alone, at long wavelengths; in size", "refractive index: LDA, of the electrons alone, at long wavelengths"], "in_general": "Perturbation theory gives the electronic permittivity and, except in most magnets, the Born charges. Where it can't take the ground state's functional, another stands in. Harmonic vibrations give the ions' part. Against measurements, r²SCAN's electronic permittivity was typically 5% off (HSE06's 2%), at worst 31% high or 66% low, and the top frequency 3%. Across 120 crystals, r²SCAN's static permittivity was typically 4% off below 20, and 21% above. Our DFT code gives the electrons' response and force constants. A repeat uses VASP. Our own scripts take slopes where runs give only forces or Berry phases, impose symmetry and sum rules, find the modes, and apply Gonze and Lee's formulas."}, "notes": ["Our DFT code calculated the response to a field and the vibrations at Γ by perturbation theory in LDA, for the relaxed crystal."], "structure": {"cell": {"a": 3.831, "c": 12.365}, "sites": [["Sr", "4e", 0, 0, 0.3548], ["Ti", "2a", 0, 0, 0], ["O", "4c", 0, 0.5, 0], ["O", "4e", 0, 0, 0.159]], "relaxed_in": "LDA", "starting_structure": "a measured one from the Crystallography Open Database"}, "values": {"electronic_permittivity": 5.04, "static_permittivity": 52.1, "refractive_index": 2.245, "birefringence": 0.066, "lowest_optical_vibration_at_Γ_in_cm⁻¹": 119, "highest_vibration_at_Γ_without_the_longitudinal_shift_in_cm⁻¹": 575, "highest_vibration_at_Γ_with_the_longitudinal_shift_in_cm⁻¹": 754}, "notes_on_the_results": {"notes": ["Electronic permittivity ε∞, with the ions held: 5.14 in the plane of a and b and 4.84 along c, with a mean of 5.04. Well below the gap and above the vibrations, the mean gives a refractive index of 2.245, and the birefringence is 0.066, with the lower index for a field along c.", "Born charges in e, as means over directions: Sr +2.49, Ti +6.41 (principal values +5.18, +7.03 and +7.03), O1 −3.04 (principal values −5.51, −2.05 and −1.56), O2 −2.65 (principal values −3.76, −2.10 and −2.10).", "Static permittivity, with the ions free and the cell held: 68.9 in the plane of a and b and 18.6 along c, with a mean of 52.1. Of the 47.1 that the ions add to the mean, 30.8 comes from the vibration at 137 cm⁻¹ (kinetic energy 77% O and 23% Sr) and 7.57 from that at 201 cm⁻¹ (81% Ti and 14% Sr). The polar vibrations' mean frequency, weighted by what each adds and taken over inverse squares, is 156 cm⁻¹.", "Optical vibrations at Γ, without the longitudinal shift, in cm⁻¹: 119 (×2), 137* (×2), 201* (×2), 211, 224*, 231* (×2), 271 (×2), 304, 364*, 490*, 574* (×2), 575. Those marked * are infrared-active. The lowest one's kinetic energy is 99% Sr, and the highest one's 100% O. With the field that a long polar wave brings, the highest frequency in any direction is 754 cm⁻¹, and that vibration's kinetic energy is 81% O and 17% Ti."]}, "run_times": {"this_calculation": ["Our DFT code, LDA DFPT Γ-point phonons, permittivity and Born charges with their ground state (7 atoms, 147 k-points, 256-point k-mesh for the field's response in a reduced basis): 2.1 min on 4 vCPUs (Intel Xeon)."]}}